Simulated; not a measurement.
{"formula": "Fe3O2(PO4)2", "space_group": "P2_1/c", "property": "dielectric response", "method": {"name": "r²SCAN+U (U = 2.5 eV on Fe) finite displacements for the vibrations and the Born charges, by forces and Berry phases, and HSE06 perturbation theory for the electronic permittivity, at 0 K, in its magnetic order and averaged over that order's domains", "program": "dft", "known_error": "In our tests of this method on magnetic insulators in which HSE06 gave a value, most of them with a U, the electronic permittivity was typically 5% from the measured one (12 crystals, whose mean errors reached 10%), and the static one typically 7% (15, many measured at room temperature, whose mean errors reached 21%)."}, "notes": ["Perturbation theory here doesn't take r²SCAN with spin, so the electronic permittivity is HSE06's, on the same structure.", "The indices and the reflectance, at normal incidence, hold well below the gap and above the vibrations, and the polarisability is by Clausius and Mossotti's relation. A single permittivity is a mean over directions, and the single index and the reflectance follow from the mean electronic permittivity. The principal indices are listed lowest first, and the birefringence is their spread.", "Tensors have x along a and y in the plane of a and b, and a Born tensor is that of the atom at its site's listed position, with a row for each direction of the field. An element's sites are numbered in the structure's order.", "The listed frequencies are harmonic, at Γ and transverse, with each degenerate set given once. Stability away from Γ wasn't calculated.", "The remaining notes are on the crystal's structure and ground state.", "In our tests on oxides, the gap in r²SCAN with a U missed measured ones by 0.5 eV on average, and was about as often too wide as too narrow.", "r²SCAN+U can choose the wrong magnetic order, or give one to a crystal that really has none."], "caution": "Some of these results are doubtful; see the notes after them.", "structure": {"cell": {"a": 7.351, "b": 7.249, "c": 7.329, "beta": 118.24}, "sites": [["Fe", "2a", 0, 0, 0], ["Fe", "4e", 0.2583, 0.2226, 0.774], ["P", "4e", 0.2541, 0.633, 0.9935], ["O", "4e", 0.0715, 0.7285, 0.4069], ["O", "4e", 0.2124, 0.5093, 0.8054], ["O", "4e", 0.2004, 0.1468, -0.0044], ["O", "4e", 0.252, 0.5168, 0.1646], ["O", "4e", 0.4527, 0.7406, 0.0668]], "relaxed_in": "r²SCAN+U (U = 2.5 eV on Fe)", "starting_structure": "a calculated one from the Materials Project"}, "values": {"static_permittivity": 12.8, "electronic_permittivity": 4.66, "ionic_permittivity": 8.12, "refractive_index": 2.16, "principal_refractive_indices": [2.021, 2.224, 2.227], "birefringence": 0.206, "reflectance_below_the_gap": 0.135, "electronic_polarisability_Å3_per_formula_unit": 22.6, "static_permittivity_tensor": [[11.4, 0, -0.9], [0, 15.3, 0], [-0.9, 0, 11.6]], "electronic_permittivity_tensor": [[4.82, 0, -0.32], [0, 4.95, 0], [-0.32, 0, 4.23]], "born_charges_e": [{"site": "Fe1", "mean": 3.76, "tensor": [[3.11, 0.02, -0.25], [0.69, 4.66, 0.15], [0.2, -0.01, 3.52]]}, {"site": "Fe2", "mean": 4.09, "tensor": [[3.98, -0.17, -0.25], [0.79, 4.25, -0.94], [-0.01, 0.11, 4.03]]}, {"site": "P", "mean": 4.87, "tensor": [[5.23, 1.13, 0.7], [-0.2, 4.96, -0.95], [-0.14, 0.74, 4.42]]}, {"site": "O1", "mean": -2.07, "tensor": [[-2.08, -0.95, -0.5], [-1.35, -2.67, -0.31], [-0.41, 0.09, -1.44]]}, {"site": "O2", "mean": -2.18, "tensor": [[-1.1, -0.1, -0.06], [0.31, -2.41, -0.71], [0.1, -0.99, -3.03]]}, {"site": "O3", "mean": -2.07, "tensor": [[-2.16, -0.9, 1.01], [-1.32, -2.06, 0.04], [0.84, 0.1, -2.01]]}, {"site": "O4", "mean": -2.17, "tensor": [[-1.6, -1.24, 0.68], [-0.63, -2.81, 1.24], [0.54, 1.03, -2.11]]}, {"site": "O5", "mean": -2.34, "tensor": [[-3.81, -1.19, -1.44], [-0.99, -1.59, -0.29], [-1.02, -0.46, -1.63]]}], "infrared_active_frequencies_cm-1": [89, 116, 121, 129, 151, 162, 187, 191, 205, 214, 235, 241, 268, 279, 293, 298, 314, 328, 331, 333, 347, 363, 366, 384, 401, 425, 439, 452, 467, 557, 562, 571, 586, 600, 603, 620, 647, 929, 970, 980, 1017, 1066, 1074, 1114, 1140], "permittivity_that_each_adds": [0.0, 0.14, 0.06, 0.53, 0.09, 0.29, 0.01, 0.61, 0.58, 0.04, 0.07, 0.11, 0.09, 0.24, 0.09, 0.49, 0.01, 0.15, 0.04, 1.1, 1.1, 0.0, 0.1, 0.04, 0.07, 0.04, 0.04, 0.37, 0.04, 0.01, 0.06, 0.04, 0.04, 0.02, 0.04, 0.05, 0.27, 0.21, 0.13, 0.18, 0.0, 0.12, 0.18, 0.0, 0.21], "other_optical_frequencies_cm-1": [82, 107, 110, 132, 150, 160, 165, 187, 191, 207, 212, 256, 264, 267, 291, 302, 318, 336, 350, 364, 377, 385, 397, 412, 419, 454, 547, 570, 575, 579, 589, 597, 606, 606, 894, 965, 1025, 1027, 1061, 1069, 1092, 1142], "highest_polar_longitudinal_frequency_cm-1": 1247}, "ground_state": {"method": "r²SCAN+U", "program": "dft", "energy_above_hull_meV_per_atom": 59, "magnetic_order": "antiferromagnetic"}, "notes_on_the_results": {"notes": ["Of the 8.12 that the ions add to the mean permittivity, 1.10 comes from the vibration at 347 cm⁻¹ (kinetic energy 65% O and 33% Fe) and 1.10 from that at 333 cm⁻¹ (60% O and 40% Fe). The lowest vibration that adds 0.1 or more is at 116 cm⁻¹ (51% O and 47% Fe), and adds 0.14. The polar vibrations' mean frequency, weighted by what each adds and taken over inverse squares, is 246 cm⁻¹.", "The lowest optical vibration's kinetic energy is 90% O, and the highest one's 64% O and 36% P.", "Where the gap without exact exchange is narrow or closed, as it is here, HSE06's electronic permittivity can be far off.", "The structure's symmetry forbids piezoelectricity.", "For comparison, the crystal was relaxed again and calculated wholly in PBEsol, with a U of 3.5 eV on Fe. Its volume there is 0.1% smaller. Its gap on the k-mesh is then 1.01 eV. That gives a mean electronic permittivity of 6.30 and a static one of 15.6, with the lowest vibration at 82 cm⁻¹. That relaxation, and any run in PBEsol with phonons or Berry phases, count in this record's times, but not in its values.", "The remaining notes are on the crystal's structure and ground state.", "Learned potentials relaxed some other structures of this formula and put them higher, and DFT didn't calculate them, so one may still be lower.", "In its magnetic order, a distortion shifts atoms by up to 0.02 Å, which is averaged out in the structure that is given."]}, "run_times": {"this_property": ["r²SCAN+U finite-difference Γ-point phonons with their ground state (30 atoms, 72 k-points, spin-polarised): 68 min on 16 vCPUs (AMD EPYC).", "r²SCAN+U single point with Berry-phase polarisation, 91 runs (30 atoms, 5×5×5 k-mesh, spin-polarised): 51 s to 1.9 min each on 16 vCPUs, summing to 1.8 h.", "HSE06 single point (30 atoms, 3×3×3 k-mesh, spin-polarised): 13 min on 16 vCPUs (AMD EPYC).", "HSE06 DFPT permittivity and Born charges with their ground state (30 atoms, 3×3×3 k-mesh, further k-points of its own for the field's response, spin-polarised): 15 min on 32 vCPUs (AMD EPYC).", "PBEsol+U single point, 3 runs (30 atoms, spin-polarised): from 17 s (36 k-points) to 56 s (5×5×5 k-mesh) on 16 vCPUs (AMD EPYC), summing to 94 s.", "PBEsol+U search for the lowest filling of the orbitals (30 atoms, 8 k-points, spin-polarised, light settings): 28 s on 4 vCPUs (AMD EPYC).", "PBEsol+U relaxation (30 atoms, 60 k-points, spin-polarised, 8 steps): 63 s on 16 vCPUs (AMD EPYC).", "PBEsol+U single point with band energies, 3 runs (30 atoms, 5×5×5 k-mesh, spin-polarised): from 65 s (bands at 108 k-points) to 70 s (bands at 45 k-points) on 16 vCPUs (AMD EPYC), summing to 3.4 min.", "PBEsol+U DFPT Γ-point phonons, permittivity and Born charges with their ground state (30 atoms, 72 k-points, further k-points of its own for the field's response, spin-polarised): 20 min on 16 vCPUs (AMD EPYC).", "Together these used 66 vCPU-hours."]}}